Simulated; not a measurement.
{"material": "amorphous SiO₂/largely crystalline HfO₂ with an oxide layer of 50% La and 50% Ra", "family": "dipole layers between amorphous silica and largely crystalline hafnia", "design": {"dopant": "La", "codopant": "Ra", "share": 50}, "added_cations_1e14_per_cm2": {"La": 3.63, "Ra": 3.63}, "method": "Learned potentials made this structure. NEP89 quenched the two films, and PET-MAD relaxed them, and then, with every mass set to 25 u, melted the middle of the stack at 5000 K, held it at 3200 K for 4.5 ps, cooled it to 1400 K in 9 ps and then to 100 K, and relaxed it. r²SCAN at 500 eV (PAW, Γ point, dipole correction) then relaxed it for up to 12 steps, towards 0.12 eV/Å. Atoms tagged 0 stayed where the potentials put them, and those tagged 2 moved as one body. The undoped stacks' and crystalline oxides' values were calculated beforehand in the DFT code, with the same PAW files. A threshold shift is the vacuum step of a blank, which is the same stack with a layer of HfO₂, less this stack's.", "check_against_measurements": "This method missed its check: for six elements, differences between mean shifts were 0.32 V off, where 0.25 was allowed and predicting no change gives 0.44. That supports a large change's direction, and not its size. The other quantities are unchecked. No measured shift was compared for Ra.", "limits": "There is no silicon channel, gate metal or fixed charge, and the layer was put at the interface by hand. The potentials have no explicit long-range electrostatics. PET-MAD's energies favour large dipoles more than r²SCAN's do, so it probably exaggerates differences between layers. The slab's free faces can set its gap. The melt's height is fixed by an assumed volume for each oxide, which the added thickness mostly repeats.", "note": "This is one small glass. Its step scatters from glass to glass by 0.6 to 1.2 V, depending on the layer, so only the mean of many is a prediction. A state's shares are as the DFT code divides it among the atoms, and another division would give other shares.", "zero_of_the_shifts": "The blank only adds HfO₂ to HfO₂, which should shift nothing, yet its vacuum step lies 0.26 ± 0.05 V from that of the stack with no layer, for an unknown cause. So the zero of these shifts is unsure by about that much, and those from the blank were mostly more negative than the measured ones.", "threshold_shift_of_all_cells_V": {"mean": -1.103, "standard_error": 0.084, "cells": 127, "mean_from_the_stack_with_no_layer": -0.842}, "r2SCAN": {"vacuum_step_hafnia_less_silica_eV": -1.315, "slab_gap_eV": 3.726, "highest_filled_state_shares": {"O": 0.95, "Si": 0.03, "Hf": 0.0, "Ra": 0.01, "La": 0.01}, "lowest_empty_state_shares": {"O": 0.56, "Si": 0.02, "Hf": 0.08, "Ra": 0.14, "La": 0.2}, "threshold_shift_V": -0.387, "largest_force_left_eV_per_angstrom": 0.116, "dopants": {"La": {"effective_coordination_number": 4.76, "oxygen_bond_angstrom": 2.377, "share_of_its_oxygens_on_Si": 0.47, "share_of_its_oxygens_on_Hf": 0.65}, "Ra": {"effective_coordination_number": 6.48, "oxygen_bond_angstrom": 2.821, "share_of_its_oxygens_on_Si": 0.29, "share_of_its_oxygens_on_Hf": 0.71}}, "Si_O_Si_bridges": 44, "oxygens_on_one_Si": 9, "O_O_bonds": 0}, "structure_from_the_learned_potentials": {"cell_angstrom": [10.5, 10.5, 30.0], "elements": "O O O O O Si Si Si Si O Si Si O O O O O O O O Si Si O O Si Si O O O O Si O O Si Si O O Si O O Si Si Si Si O Si O O O O O O Si Si O O O Si O O O O O Si O O O O O Si O O Hf O Hf Hf Hf Hf O O O O O O O O O O O Hf O O O O O O O O O O O O O O Hf Hf Hf O O O O O Hf Hf Hf O O O O O Hf Hf Hf Hf Hf Hf O Hf O Hf Hf O O O O O Hf Hf O O Hf O O O Ra O O O La O O La O Ra La O O La O O Ra Ra", "tags": "011010011110010011100101011000111100001111111011100001110000000000111001221111211121211221222121121212211212212121211212122122221122111121222112111111111111111111", "positions_angstrom": [[1.5, 6.109, 8.787], [10.213, 5.307, 12.334], [8.985, 8.715, 11.564], [9.453, 1.032, 5.46], [6.112, 8.222, 12.03], [4.208, 8.184, 6.465], [9.647, 2.476, 6.255], [3.917, 5.86, 14.661], [0.949, 0.388, 12.737], [3.213, 9.143, 10.15], [8.026, 5.08, 9.614], [3.072, 6.487, 8.654], [7.533, 4.379, 8.156], [1.82, 1.798, 12.584], [8.498, 3.562, 5.842], [2.8, 2.696, 7.779], [2.284, 1.705, 10.078], [2.284, 7.128, 12.003], [1.54, 9.549, 12.064], [9.347, 2.106, 7.818], [7.524, 4.675, 6.57], [9.584, 3.884, 11.915], [7.769, 8.031, 7.899], [5.002, 5.802, 12.014], [6.704, 9.218, 7.929], [0.142, 6.854, 9.107], [8.985, 3.159, 13.214], [3.265, 4.152, 5.695], [8.193, 6.123, 6.185], [9.105, 8.671, 5.659], [1.835, 2.809, 11.204], [2.791, 4.129, 11.255], [9.066, 0.446, 9.949], [6.06, 9.818, 12.352], [9.963, 10.041, 5.971], [0.976, 9.902, 5.452], [5.645, 8.907, 6.744], [2.952, 1.328, 8.644], [4.934, 0.025, 11.422], [0.278, 3.161, 11.033], [6.39, 6.616, 11.697], [2.046, 8.411, 11.004], [8.854, 10.287, 11.408], [3.311, 5.722, 11.734], [9.432, 5.918, 9.63], [2.338, 2.895, 6.222], [7.387, 0.193, 12.02], [3.59, 6.412, 10.17], [6.896, 6.114, 10.223], [3.351, 7.867, 7.818], [0.69, 3.065, 6.09], [9.98, 10.101, 7.594], [4.397, 5.188, 6.333], [4.595, 9.982, 9.922], [5.83, 9.128, 9.326], [5.391, 5.129, 14.854], [5.934, 4.643, 6.13], [2.359, 10.478, 6.067], [3.961, 5.355, 7.901], [3.424, 9.337, 5.645], [2.252, 0.192, 7.699], [2.692, 1.472, 5.472], [4.458, 0.77, 8.907], [8.807, 7.499, 6.792], [10.143, 7.243, 7.655], [4.354, 6.725, 5.718], [0.819, 0.132, 14.325], [8.302, 3.966, 10.789], [0.273, 3.557, 16.918], [9.003, 0.622, 8.375], [7.481, 0.161, 7.945], [0.691, 8.025, 10.136], [4.113, 5.054, 24.119], [5.263, 3.303, 24.544], [5.989, 6.862, 18.867], [10.338, 9.434, 15.848], [8.351, 8.531, 20.476], [0.398, 10.454, 18.827], [0.013, 3.312, 24.548], [7.134, 8.637, 18.856], [6.878, 6.831, 20.869], [7.416, 3.285, 20.832], [2.821, 3.31, 24.495], [9.414, 6.923, 20.218], [5.584, 5.054, 22.73], [4.488, 5.706, 19.365], [9.472, 10.163, 20.328], [5.583, 8.556, 22.728], [0.01, 10.312, 24.543], [5.762, 10.143, 19.028], [8.068, 10.31, 24.493], [8.11, 8.56, 22.536], [5.584, 1.557, 22.725], [6.905, 10.28, 20.89], [2.819, 10.307, 24.49], [1.651, 10.329, 20.853], [9.729, 4.428, 19.411], [2.863, 1.562, 22.536], [0.375, 0.693, 16.807], [2.861, 8.561, 22.531], [9.691, 1.791, 19.103], [5.26, 10.306, 24.54], [5.258, 6.804, 24.543], [2.117, 6.844, 20.784], [5.086, 0.758, 15.432], [1.449, 10.312, 23.018], [3.006, 1.622, 20.482], [8.112, 5.058, 22.538], [0.009, 6.809, 24.544], [1.839, 8.9, 18.657], [8.067, 6.813, 24.494], [4.265, 7.479, 14.585], [6.702, 3.306, 23.018], [8.133, 1.419, 20.371], [1.452, 3.313, 23.02], [4.122, 3.18, 20.125], [7.244, 5.273, 18.62], [8.113, 1.562, 22.537], [1.92, 1.548, 18.78], [8.07, 3.31, 24.495], [3.033, 4.936, 20.421], [4.111, 8.555, 24.116], [9.362, 8.559, 24.121], [8.218, 5.166, 20.406], [6.698, 6.806, 23.019], [9.365, 5.059, 24.122], [2.817, 6.811, 24.486], [4.116, 1.556, 24.119], [6.886, 1.311, 18.761], [0.7, 3.232, 18.865], [6.7, 10.308, 23.018], [0.333, 8.561, 22.731], [1.595, 3.282, 20.887], [4.212, 0.046, 20.242], [4.488, 8.344, 19.125], [8.92, 8.362, 14.876], [9.365, 1.561, 24.122], [2.884, 8.708, 20.354], [0.335, 1.565, 22.732], [2.862, 5.056, 22.534], [1.447, 6.81, 23.015], [5.021, 10.171, 17.068], [1.251, 8.146, 15.824], [0.333, 5.06, 22.729], [6.393, 3.372, 13.034], [7.433, 6.225, 12.882], [9.948, 0.618, 12.253], [3.081, 5.704, 16.064], [10.095, 7.343, 12.941], [5.694, 7.082, 16.928], [3.07, 5.274, 13.405], [3.42, 8.076, 16.758], [5.703, 10.021, 13.928], [0.238, 6.579, 17.924], [1.234, 2.282, 15.289], [9.803, 9.09, 17.767], [2.071, 4.715, 18.687], [6.617, 7.402, 14.847], [6.342, 2.177, 15.513], [3.458, 1.808, 15.471], [8.126, 3.156, 17.133], [4.432, 3.882, 17.332]]}, "structure_after_r2SCAN": {"cell_angstrom": [10.5, 10.5, 30.0], "elements": "O O O O O Si Si Si Si O Si Si O O O O O O O O Si Si O O Si Si O O O O Si O O Si Si O O Si O O Si Si Si Si O Si O O O O O O Si Si O O O Si O O O O O Si O O O O O Si O O Hf O Hf Hf Hf Hf O O O O O O O O O O O Hf O O O O O O O O O O O O O O Hf Hf Hf O O O O O Hf Hf Hf O O O O O Hf Hf Hf Hf Hf Hf O Hf O Hf Hf O O O O O Hf Hf O O Hf O O O Ra O O O La O O La O Ra La O O La O O Ra Ra", "tags": "011010011110010011100101011000111100001111111011100001110000000000111001221111211121211221222121121212211212212121211212122122221122111121222112111111111111111111", "positions_angstrom": [[1.5, 6.109, 8.787], [10.275, 5.351, 12.201], [8.976, 8.733, 11.517], [9.453, 1.032, 5.46], [6.136, 8.214, 11.965], [4.208, 8.184, 6.465], [9.647, 2.476, 6.255], [3.988, 5.895, 14.645], [0.945, 0.402, 12.734], [3.203, 9.151, 10.109], [8.036, 5.076, 9.612], [3.072, 6.487, 8.654], [7.533, 4.379, 8.156], [1.823, 1.808, 12.571], [8.498, 3.562, 5.842], [2.8, 2.696, 7.779], [2.304, 1.712, 10.078], [2.313, 7.166, 11.985], [1.525, 9.581, 12.016], [9.347, 2.106, 7.818], [7.524, 4.675, 6.57], [9.633, 3.911, 11.882], [7.769, 8.031, 7.899], [5.032, 5.787, 11.968], [6.704, 9.218, 7.929], [0.142, 6.851, 9.107], [9.097, 3.227, 13.22], [3.265, 4.152, 5.695], [8.193, 6.123, 6.185], [9.105, 8.671, 5.659], [1.841, 2.821, 11.194], [2.784, 4.145, 11.27], [9.096, 0.474, 9.945], [6.081, 9.798, 12.32], [9.963, 10.041, 5.971], [0.976, 9.902, 5.452], [5.645, 8.907, 6.744], [2.952, 1.328, 8.644], [4.912, -0.01, 11.433], [0.285, 3.147, 10.985], [6.41, 6.609, 11.663], [2.047, 8.433, 10.983], [8.854, 10.306, 11.395], [3.331, 5.74, 11.738], [9.438, 5.9, 9.592], [2.338, 2.895, 6.222], [7.374, 0.214, 11.963], [3.592, 6.418, 10.161], [6.912, 6.124, 10.182], [3.351, 7.867, 7.818], [0.69, 3.065, 6.09], [9.98, 10.101, 7.594], [4.397, 5.188, 6.333], [4.591, 9.979, 9.919], [5.828, 9.129, 9.318], [5.44, 5.134, 14.782], [5.934, 4.643, 6.13], [2.359, 10.478, 6.067], [3.961, 5.355, 7.901], [3.424, 9.337, 5.645], [2.252, 0.192, 7.699], [2.692, 1.472, 5.472], [4.458, 0.77, 8.907], [8.807, 7.499, 6.792], [10.143, 7.243, 7.655], [4.354, 6.725, 5.718], [0.871, 0.115, 14.314], [8.315, 3.969, 10.787], [0.567, 3.525, 16.937], [9.003, 0.622, 8.375], [7.481, 0.161, 7.945], [0.688, 8.027, 10.127], [4.451, 4.981, 24.121], [5.601, 3.23, 24.546], [6.28, 6.784, 18.844], [10.466, 9.381, 15.873], [8.636, 8.445, 20.457], [0.636, 10.385, 18.826], [0.351, 3.24, 24.55], [7.404, 8.561, 18.845], [7.168, 6.766, 20.868], [7.688, 3.209, 20.853], [3.159, 3.238, 24.497], [9.686, 6.842, 20.218], [5.922, 4.981, 22.732], [4.794, 5.645, 19.394], [9.753, 10.085, 20.349], [5.921, 8.483, 22.73], [0.348, 10.239, 24.545], [6.04, 10.06, 19.027], [8.406, 10.237, 24.496], [8.448, 8.487, 22.538], [5.922, 1.484, 22.727], [7.193, 10.196, 20.901], [3.156, 10.235, 24.493], [1.948, 10.262, 20.875], [10.025, 4.34, 19.452], [3.2, 1.49, 22.538], [0.488, 0.656, 16.824], [3.199, 8.488, 22.533], [9.984, 1.723, 19.156], [5.598, 10.234, 24.542], [5.596, 6.732, 24.545], [2.418, 6.775, 20.802], [5.271, 0.692, 15.444], [1.787, 10.24, 23.02], [3.285, 1.553, 20.464], [8.45, 4.986, 22.54], [0.347, 6.736, 24.546], [2.106, 8.84, 18.666], [8.405, 6.74, 24.496], [4.374, 7.506, 14.568], [7.04, 3.234, 23.02], [8.405, 1.344, 20.373], [1.79, 3.24, 23.022], [4.407, 3.092, 20.101], [7.55, 5.209, 18.583], [8.451, 1.489, 22.539], [2.187, 1.46, 18.767], [8.408, 3.237, 24.497], [3.338, 4.866, 20.408], [4.449, 8.483, 24.118], [9.699, 8.486, 24.124], [8.496, 5.086, 20.378], [7.036, 6.733, 23.021], [9.702, 4.986, 24.124], [3.155, 6.738, 24.489], [4.454, 1.483, 24.121], [7.187, 1.207, 18.763], [0.99, 3.164, 18.881], [7.038, 10.235, 23.02], [0.671, 8.488, 22.734], [1.897, 3.197, 20.9], [4.496, -0.021, 20.238], [4.771, 8.263, 19.15], [9.055, 8.298, 14.866], [9.703, 1.489, 24.125], [3.163, 8.643, 20.347], [0.672, 1.492, 22.734], [3.2, 4.983, 22.536], [1.785, 6.737, 23.017], [5.272, 10.115, 17.085], [1.429, 8.178, 15.821], [0.671, 4.988, 22.732], [6.485, 3.395, 12.989], [7.481, 6.226, 12.825], [9.931, 0.615, 12.283], [3.189, 5.754, 16.066], [10.143, 7.373, 12.87], [5.883, 6.987, 16.921], [3.097, 5.345, 13.403], [3.614, 8.043, 16.79], [5.803, 9.963, 13.912], [0.526, 6.452, 17.904], [1.456, 2.234, 15.313], [10.027, 9.011, 17.808], [2.36, 4.647, 18.709], [6.716, 7.372, 14.801], [6.518, 2.092, 15.527], [3.652, 1.748, 15.497], [8.453, 2.954, 17.09], [4.717, 3.919, 17.267]]}, "run_times": ["melt and quench of 2 cells with the learned potential PET-MAD, 64 runs (162 atoms): 2,928 to 5,736 s each on 4 vCPUs (AMD EPYC, Intel Xeon).", "r²SCAN relaxation, 128 runs (162 atoms): 255 to 2,929 s each on 16 vCPUs (AMD EPYC, Intel Xeon).", "HSE06 single point, 4 runs (162 atoms): 498 to 577 s each on 16 vCPUs (AMD EPYC)."]}